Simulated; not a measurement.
{"formula": "Fr2MoBr6", "space_group": "Fm-3m", "property": "refractive index and optical absorption", "method": {"name": "r²SCAN+U+rVV10 by independent particles, moved to HSE06's gap, without excitons, local fields, phonons or spin–orbit coupling", "program": "dft", "known_error": "We have no test on magnets, and in our tests on 54 other crystals with direct gaps over 1.2 eV, it missed the refractive index measured below the gap by 3% on average."}, "notes": ["In a magnet one shift for all transitions is crude, and those within an ion's own shell, which colour many such crystals, are missing. Its magnetic order, with its orbitals, has less symmetry than the given structure, and so adds to any difference between polarisations. Domains, or warmth, would average that part out.", "Spin–orbit coupling, which is left out, may change the gap and this spectrum.", "The onsets share the error of HSE06's gap. In our one test on a magnet of a 4d or 5d metal HSE06's gap was about 2 eV wider than the measured one, and in 44 magnetic insulators of 3d metals it missed by 0.7 eV on average.", "Coordinates of k are in the reciprocal axes of the conventional cell.", "The remaining notes are on the crystal's structure and ground state.", "Nearly all the compounds of Fr from which the hull is built are copies of like elements' compounds, so a missing competing phase is likelier than usual.", "r²SCAN+U+rVV10 can choose the wrong magnetic order, or give one to a crystal that really has none."], "caution": "Some of these results are doubtful; see the notes after them.", "structure": {"cell": {"a": 10.79}, "sites": [["Fr", "8c", 0.25, 0.25, 0.25], ["Mo", "4a", 0, 0, 0], ["Br", "24e", 0.2377, 0, 0]], "relaxed_in": "r²SCAN+U+rVV10 (U = 2.7 eV on Mo)", "starting_structure": "a guess, made by putting other elements into another crystal's structure, with its cell estimated from like compounds, by learned potentials and a fit to DFT's volumes"}, "values": {"refractive_index_at_long_wavelengths": 2.08, "electronic_permittivity": 4.34, "refractive_index_at_589_nm": 2.0, "abbe_number": null, "onset_of_direct_absorption_at_1_per_μm_eV": 1.48, "onset_above_band_gap_eV": 0.2, "onset_of_direct_absorption_at_10_per_μm_eV": 3.69, "direct_absorption_at_589_nm_per_μm": 4.8, "efficiency_of_an_ideal_solar_cell_0.5_μm_thick_by_direct_absorption_percent": 24.8}, "ground_state": {"method": "r²SCAN+U+rVV10", "program": "dft", "energy_above_hull_meV_per_atom": 1, "magnetic_order": "ferromagnetic", "kind_of_order_is_decided_in_this_method": false}, "notes_on_the_results": {"notes": ["Every transition is moved up by 0.33 eV, which makes the least direct gap 1.46 eV, as in HSE06. The band gap in HSE06 is 1.28 eV, and without phonons nothing is absorbed between the two.", "The transition across r²SCAN+U+rVV10's least direct gap, at a point near k = (0.67, 0.19, 0.19), is forbidden or nearly so: its Kane energy 2|p|²/m is under 0.01 eV. No transition at that point up to 3.0 eV higher has a mean Kane energy of 1 eV.", "The polarisations' onsets lie close together: their spread, from where one reaches 1 per μm to where all do, is 0.04 eV.", "Up to 8 eV, the mean ε₂, smoothed by 0.1 eV, has 5 peaks, of which the lowest in energy and the most prominent are 1.6 at 1.7 eV, 3.2 at 4.6 eV, 2.3 at 5.7 eV and 3.0 at 6.4 eV.", "Light of 589 nm lies above the direct gap, so the index there is the real part of a complex one, which we haven't tested and which can change fast with the wavelength. The mean index doesn't rise from 656 nm to 486, where it is 2.05 and 1.96, so it has no Abbe number.", "Sunlight (AM1.5G) offers 36.4 mA/cm² above the band gap of 1.28 eV, of which a film 500 nm thick on a mirror, with no reflection at its front, absorbs 27.6 by direct transitions. With only the radiative loss of a perfect absorber with that gap, a film's efficiency would be 24.8%.", "The order of its spins splits polarisations that the given structure makes alike, so the spread of the onsets is unsure, and the birefringence may owe something to that order.", "The remaining notes are on the crystal's structure and ground state.", "The magnetic order is undecided, since the lowest states are too close to rank with confidence. The spins lie 7.6 Å or more apart and hardly couple, so they would be paramagnetic at all but the lowest temperatures.", "The gap depends on the order: in r²SCAN+U+rVV10 and on the same k-points, another state, with opposed spins and no net moment, has a gap that is 0.16 eV wider.", "The gap in r²SCAN+U+rVV10 may be too narrow, but a U on Mo or W can also open a gap in a crystal that is really a metal."]}, "run_times": {"this_property": ["HSE06 single point with band energies, 2 runs (9 atoms, 3×3×3 k-mesh, bands at 4 k-points, spin-polarised): 16 to 29 s each on 16 vCPUs.", "PBEsol+U single point, 3 runs (9 atoms, 2×2×2 k-mesh, spin-polarised): 10 to 29 s each on 4 vCPUs (Intel Xeon), summing to 51 s.", "PBEsol+U search for the lowest filling of the orbitals (9 atoms, 2×2×2 k-mesh, spin-polarised, light settings): 2.0 min on 4 vCPUs (Intel Xeon).", "r²SCAN+U+rVV10 single point with independent-particle optics, 2 runs (9 atoms, 128 k-points, spin-polarised): 89 s (1 k-point for the optics, 21 empty bands) and 51 min (59 empty bands, k·p interpolation between the k-points) on 4 vCPUs (Intel Xeon).", "Together these used 3.9 vCPU-hours."]}}